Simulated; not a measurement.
{"formula": "VMo2S4", "space_group": "C2/m", "property": "surface energy and work function", "of": {"face": "(1 0 0)", "termination": "half a plane of V, with S at 1.30 Å beneath it as cut"}, "method": {"name": "r²SCAN on a slab", "program": "dft", "known_error": "In our r²SCAN tests on four faces of Fe and Ni, work functions were 0.25 to 1.0 eV too low, and Fe's mean surface energy matched measurement; other magnets' are untested."}, "notes": ["Those differ slightly, which adds to the error of any difference between the runs, and can by itself fail a check.", "The slab was started in the crystal's magnetic order, and no other was tried at the face.", "The surface stress is rough: in our test on one face of a metal, it went from 0.8 to 1.9 N/m with the mesh and the thickness.", "The moments are sizes, for each element's outermost atoms, however deep those lie. Each is within a sphere whose radius is about 0.4 of its atom's shortest bond, so a change in that bond at the face changes the value by that alone.", "The cut leaves half of one plane on each side, and a face that ends in a whole plane can have very different values.", "The cut breaks 15.5 V–S (2.47 Å), 5.2 V–Mo (3.11 Å) and 5.2 V–V (3.26 Å) bonds per nm², for the two new faces together.", "The slab is bare and stoichiometric. A learned potential (PET-OMat) chose its cut and starting positions, from which r²SCAN relaxed it. A reconstruction may have been missed, and no other thickness was tried.", "The remaining notes are on the crystal's structure and ground state.", "r²SCAN can choose the wrong magnetic order, or give one to a crystal that really has none."], "caution": "Some of these results are doubtful; see the notes after them.", "values": {"surface_energy_J_per_m2": 0.93, "work_function_eV": null, "tensile_surface_stress_averaged_over_directions_N_per_m": -0.3, "outer_atoms_move_out_from_slab_middle_A": {"V": -0.31}, "moment_within_spheres_of_topmost_atoms_μB": {"V": 2.24, "Mo": 0.12}, "their_moment_within_spheres_in_the_crystal_μB": {"V": 2.12, "Mo": 0.4}}, "structure": {"cell": {"a": 13.027, "b": 3.256, "c": 5.961, "beta": 113.74}, "sites": [["V", "2a", 0, 0, 0], ["Mo", "4i", 0.2571, 0, 0.3153], ["S", "4i", 0.1087, 0, 0.4484], ["S", "4i", 0.3616, 0, 0.0229]], "relaxed_in": "r²SCAN", "starting_structure": "a measured one from the Crystallography Open Database", "slab": {"atoms": 56, "thickness_A": 11.9, "surface_cell": {"a": 6.51, "b": 11.92, "gamma": 89.7}}}, "ground_state": {"method": "r²SCAN", "program": "dft", "energy_above_hull_meV_per_atom": 21, "magnetic_order": "antiferromagnetic"}, "notes_on_the_results": {"notes": ["The crystal has next to no gap, but the slab has one of 0.56 eV, and its Fermi level is taken at the middle of that. So its levels are unreliable, and aren't given as values.", "Another cut of this face gives 1.26 J/m², as the mean of its two sides.", "The remaining notes are on the crystal's structure and ground state.", "In its magnetic order, a distortion strains the crystal by up to 0.2%, which is averaged out in the structure that is given.", "Calculated moments can open a gap as narrow as this crystal's in one that is really a metal, as r²SCAN's do in TaSe₂, though a real gap may also be wider."]}, "run_times": {"this_property": ["The learned potential PET-OMat, first guess at the structure, which DFT may not use (14 atoms): 7 s on 4 vCPUs (AMD EPYC).", "The learned potential PET-OMat, screening and relaxations of candidate slabs, 4 runs: from 68 s (at most 96 atoms, 1 face) to 3.4 min (at most 96 atoms, 14 faces) on 16 vCPUs (AMD EPYC), summing to 7.7 min.", "r²SCAN relaxation in a fixed cell, 6 runs (spin-polarised, cell with vacuum): from 49 s (28 atoms, 36 k-points, 6 steps) to 4.2 min (28 atoms, 42 k-points, 6 steps) on 16 vCPUs (AMD EPYC), summing to 15 min.", "r²SCAN single point, 8 runs (spin-polarised): from 59 s (14 atoms, 972 k-points) to 5.2 min (28 atoms, 90 k-points, cell with vacuum) on 16 vCPUs (AMD EPYC), summing to 17 min.", "r²SCAN single point with band energies, 2 runs (28 atoms, bands at 20 k-points, spin-polarised, cell with vacuum): 71 s (72 k-points) and 2.1 min (81 k-points) on 16 vCPUs (AMD EPYC).", "r²SCAN single point, 2 runs (spin-polarised, cell with vacuum): 5.2 min (28 atoms, 81 k-points) and 21 min (56 atoms, 45 k-points) on 16 vCPUs (AMD EPYC).", "r²SCAN single point with band energies (56 atoms, 45 k-points, bands at 17 k-points, spin-polarised, cell with vacuum): 22 min on 16 vCPUs (AMD EPYC).", "Together these used 24 vCPU-hours.", "These runs were for 6 cuts of its faces together."]}}